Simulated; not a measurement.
{"formula": "MgZnSe2", "space_group": "I-42d", "property": "point defect", "of": {"defect": "interstitial H"}, "method": {"name": "DD-RSH-CAM supercell at one k-point, with the atoms held where r²SCAN+rVV10 left them after a search in PBEsol, and corrected for its size", "program": "VASP 6.6.1, with our DFT code for the band gap and the permittivities, and pydefect 0.10.1 for the correction", "known_error": "Hydrogen's levels were 0.13 eV from measured ones on average in eight semiconductors, though in wide gaps it came out deep where a shallow state is also seen."}, "notes": ["Charges from +1 to −1 were calculated, in a supercell of 48 atoms whose images lie 10.8 Å apart. There, at one mean-value k-point, away from Γ, VASP relaxed nine defect structures with PBEsol, and then, with r²SCAN+rVV10, the best at each charge that the defect held. A relaxation stops, often at its first step in the second functional, once it is predicted to gain under 4 meV more in the first or 8 meV in the second, and that gain is counted. One that runs out of steps may have up to 50 meV left. The size correction (after Kumagai and Oba) uses a static permittivity of 7.8 to 7.9 by axis.", "VASP then ran DD-RSH-CAM on four of the defect's structures and on the perfect cell, with the atoms held. Those are the states that were stable in r²SCAN or might become so, and the hybrid hasn't tested any other charge. The valence-band top is the perfect cell's highest level, moved by r²SCAN's step from its k-point to the true top, and the gap of 3.8 eV is DD-RSH-CAM's by our DFT code. DD-RSH-CAM's share of exact exchange falls from 100% at short range to 19% at long range, which is the inverse of the crystal's electronic permittivity, and is half way between at 0.4 Å.", "Only its likeliest places were calculated, so a lower one may have been missed. Only the nearest neighbours are listed, so longer bonds may be left out.", "The remaining notes are on the crystal's structure and ground state.", "The gap in r²SCAN+rVV10 is typically 20 to 30% too narrow, by our tests."], "caution": "Some of these results are doubtful; see the notes after them.", "structure": {"cell": {"a": 5.8, "c": 11.514}, "sites": [["Mg", "4a", 0, 0, 0], ["Zn", "4b", 0, 0, 0.5], ["Se", "8d", 0.2657, 0.25, 0.125]], "relaxed_in": "r²SCAN+rVV10", "starting_structure": "a calculated one from the Alexandria database"}, "values": {"host_band_gap_eV": 3.84, "stable_charges": [1, -1], "transition_levels": [{"charges": "+1/-1", "above_valence_band_eV": 2.33, "below_conduction_band_eV": 1.51}]}, "ground_state": {"method": "r²SCAN+rVV10", "program": "our DFT code", "energy_above_hull_meV_per_atom": 25, "magnetic_order": "none"}, "notes_on_the_results": {"notes": ["As the Fermi level rises through the gap, the defect's charge goes from +1 to −1. (+1/−1) lies 2.33 eV above the valence-band top and 1.51 eV below the conduction-band bottom. It takes more than one electron at once (negative U), and there the charge 0 lies 0.70 eV higher.", "Counting from the valence-band top, the study from r²SCAN+rVV10's energies, in HSE06's gap of 3.1 eV, has (+1/−1) at 1.74 eV. That puts (+1/−1) 1.32 eV below HSE06's conduction-band bottom.", "At a charge of +1, it has 1 Se at 1.49 Å. At a charge of −1, it has 1 Zn at 1.74 Å and 2 Mg at 2.03 to 2.06 Å, and one Zn atom has moved 0.8 Å towards it.", "Another form of this crystal is 1 meV per atom lower, so this one may be unstable to a distortion that this supercell can't hold."]}, "run_times": {"this_property": ["Our DFT code, r²SCAN DFPT permittivity and Born charges with their ground state (8 atoms, 75 k-points, further k-points of its own for the field's response): 34 s on 4 vCPUs (AMD EPYC).", "Our DFT code, RPA@r²SCAN dielectric matrix at one q-point with its ground state (8 atoms, 4 k-points, 808 empty bands, 150 eV screening cutoff): 17 s on 16 vCPUs (AMD EPYC).", "Our DFT code, DD-RSH-CAM single point (8 atoms, 75 k-points): 50 s on 16 vCPUs (AMD EPYC).", "Our DFT code, r²SCAN single point, 2 runs (8 atoms): 7 s (75 k-points) and 12 s (200 k-points) on 4 vCPUs (AMD EPYC).", "Our DFT code, r²SCAN single point with band energies, 3 runs (8 atoms): from 9 s (75 k-points, bands at 3 k-points) to 16 s (75 k-points, bands at 49 k-points) on 4 vCPUs (AMD EPYC), summing to 34 s.", "Our DFT code, HSE06 single point (8 atoms, 75 k-points): 32 s on 16 vCPUs (AMD EPYC).", "Our DFT code, r²SCAN DFPT Γ-point phonons, permittivity and Born charges with their ground state (8 atoms, 75 k-points, further k-points of its own for the field's response): 28 s on 16 vCPUs (AMD EPYC).", "pydefect, finite-size charge corrections, 15 runs: 2 to 5 s each on 4 vCPUs, summing to 45 s.", "Its runs, timed or not, include those on the perfect crystal, and the semilocal search for the defect's structures."]}}